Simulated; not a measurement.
{"formula": "FeS2", "space_group": "Pbca", "property": "relaxed structure and ground state", "method": {"name": "PBE+U (U = 3.5 eV on Fe)", "program": "dft", "in_general": "The crystal is relaxed with density functional theory in a plane-wave PAW code, using PBE+U, with spin. That is PBE, a GGA functional, with Dudarev's U of 2.4 eV on V, 2.8 eV on Cr, 3.9 eV on Mn, 3.5 eV on Fe, 3.32 eV on Co, 6.2 eV on Ni, 4.38 eV on Mo and 6.2 eV on W. DFT starts from a learned potential's guess (PET-MAD or PET-OMat) where that lies near the starting structure, and from the starting structure too where the guess goes far. A few collinear magnetic orders are tried wherever a moment survives, and the relaxation keeps the starting symmetry unless such an order, or an order of the orbitals, lowers it. All this is at 0 K, for perfectly ordered crystals, without zero-point energy, spin–orbit coupling or long-range dispersion forces. Each U acts on the metal's d orbitals, made orthogonal to its neighbours' orbitals. The values are those that Wang et al. use (2021, Sci. Rep. 11, 15496), but we refitted V's, Cr's and Fe's to measured enthalpies, since theirs act on other orbitals and are too strong on these. With a U the d electrons can settle in several states, so the DFT code searches for the lowest within the cell. Where its orbitals have less symmetry than the crystal, the atoms are free to follow.", "caveats": ["The U was chosen for oxides and halides. In our tests with r²SCAN and its own U on 17 magnetic insulators of Cr to Ni with S, Se or Te, the gaps missed the measured ones by 0.6 eV on average with that U, and by 0.7 without. Those of Cr and Mn stayed too narrow, and those of FePS₃, La₂Co₂O₃Se₂ and NiS₂ became about 1 eV too wide. It also gave gaps of about 1.5 eV to NiS, which is probably a metal (Panda et al., arXiv:1311.7443), and to FeS as it relaxed from NiS's structure, though its real form has 0.04 (quoted by Ricci and Bousquet, arXiv:1511.01327)."]}, "notes": ["The U was chosen for oxides and halides. In our tests with r²SCAN and its own U on 17 magnetic insulators of Cr to Ni with S, Se or Te, the gaps missed the measured ones by 0.6 eV on average with that U, and by 0.7 without. Those of Cr and Mn stayed too narrow, and those of FePS₃, La₂Co₂O₃Se₂ and NiS₂ became about 1 eV too wide. It also gave gaps of about 1.5 eV to NiS, which is probably a metal (Panda et al., arXiv:1311.7443), and to FeS as it relaxed from NiS's structure, though its real form has 0.04 (quoted by Ricci and Bousquet, arXiv:1511.01327)."], "caution": "Some of these results are doubtful; see the notes after them.", "values": {"volume_Å3_per_atom": 17.85, "density_g_per_cm3": 3.72, "band_gap_eV": 0.59, "least_direct_gap_eV": 0.59, "magnetic_order": "antiferromagnetic", "net_spin_moment_μB_per_formula_unit": 0.0, "largest_atomic_spin_moment_μB": 3.45}, "structure": {"cell": {"a": 5.928, "b": 6.009, "c": 6.014}, "sites": [["Fe", "4a", 0, 0, 0], ["S", "8c", 0.0988, 0.1032, 0.3984]], "relaxed_in": "PBE+U (U = 3.5 eV on Fe)", "starting_structure": "a measured one from the Crystallography Open Database", "before_relaxation": {"space_group": "Pa-3", "cell": {"a": 5.418}, "sites": [["Fe", "4a", 0, 0, 0], ["S", "8c", 0.3848, 0.3848, 0.3848]]}}, "measured": ["Measured at 295 K, in space group Pa-3: a = 5.418 Å (Zuñiga-Puelles et al., Dalton Transactions, 2019; COD 7700358). The relaxed volume is 34.7% larger. The relaxed crystal is less symmetric than the measured one: its cell's shape differs by strains of up to 0.9%, and its atoms are displaced by up to 0.13 Å."], "notes_on_the_results": {"notes": ["Relaxed FeS₂: space group Pbca, which is within 0.1 Å of space group Pa-3, 12 atoms in the primitive cell, 17.85 Å³ per atom, 3.72 g/cm³", "The crystal began in space group Pa-3 with 12 atoms in the primitive cell, and lost some of that symmetry.", "Neighbours: Fe has 6 S (4 at 2.53 and 2 at 2.54 Å) [FeS₆ octahedron, angles 86 to 94°]. S has 1 S at 2.10 Å and 3 Fe (2 at 2.53 and 1 at 2.54 Å).", "Formation energy: not given, since in PBE+U it is measured from an energy of Fe fitted to oxides and halides, which may not hold here. In our tests in r²SCAN+U such fitted energies put FeS₂, MoS₂, VN, WC and NiAl 0.3 to 0.6 eV per atom above their measured enthalpies.", "Energy above competing phases: not given, for the same reason.", "Magnetism: antiferromagnetic, with no net moment. Spins are opposed in all of the Fe–Fe pairs at 4.22 Å and in none at 4.25 Å. The spins form alternating (100) layers, 3.0 Å apart. The moments within atomic spheres, whose radii are about 0.4 of each atom's shortest bond and so grow with it, are Fe ±3.45 μB.", "This is the lowest state found from 17 collinear starts. On one structure close to the final one, rougher runs with fewer k-points give the states these energies in meV per Fe, by the share of Fe–Fe pairs that are opposed: this order (2/3 at 4.23 Å and none at 5.98 Å), −546; 2/3 at 4.23 Å and 1/3 at 5.98 Å, −538; 1/3 at 4.23 Å and 1/3 at 5.98 Å, −502; half at 4.23 Å and all at 5.98 Å, −357; parallel (2.4 μB on Fe), 0. With each relaxed and with the full k-points, this state lies 405 meV per Fe below parallel spins. In the list, the states at −357 and 0 are metals.", "Occupations of the d shells' natural orbitals, out of 1 for each spin, with U = 3.5 eV on Fe: Fe, majority 1.00, 0.99 × 4 and minority 0.96, 0.22, 0.15, 0.05, 0.03.", "These electrons may settle in several states, and this is the lowest that a search found in this cell. Their orbitals have less symmetry than the starting structure, and the atoms were free to follow.", "Band gap (PBE+U): 0.59 eV, direct, at the zone-boundary point k = (0.5, 0, 0). Here k is in the reciprocal axes of the conventional cell."], "on_the_method": {"caveats": ["Formation energy: not given, since in PBE+U it is measured from an energy of Fe fitted to oxides and halides, which may not hold here. In our tests in r²SCAN+U such fitted energies put FeS₂, MoS₂, VN, WC and NiAl 0.3 to 0.6 eV per atom above their measured enthalpies."]}}, "run_times": {"this_calculation": ["PBE+U single point, 31 runs (12 atoms): from 3 s (54 k-points, light settings) to 73 s (432 k-points, spin-polarised) on 4 vCPUs, summing to 11 min.", "PBE+U single point, 13 runs (spin-polarised): from 8 s (12 atoms, 250 k-points, light settings) to 83 s (24 atoms, 100 k-points) on 16 vCPUs, summing to 8.3 min.", "PBE+U search for the lowest filling of the orbitals, 4 runs (12 atoms, 3×3×3 k-mesh, spin-polarised, light settings): 7 s to 2.7 min each on 4 vCPUs, summing to 3.5 min.", "PBE+U relaxation (12 atoms, 54 k-points, 5 steps): 16 s on 4 vCPUs (Intel Xeon).", "PBE+U relaxation, 5 runs (spin-polarised): from 23 s (12 atoms, 250 k-points, 5 steps) to 4.3 min (12 atoms, 250 k-points, 8 steps) on 16 vCPUs, summing to 8.1 min.", "PBE+U single point with band energies, 3 runs (12 atoms, 200 k-points, spin-polarised): from 17 s (bands at 10 k-points) to 39 s (bands at 212 k-points) on 16 vCPUs, summing to 74 s.", "Together these used 5.7 vCPU-hours."]}}